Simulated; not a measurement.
{"formula": "La2O3", "space_group": "Ia-3", "property": "a dopant's or impurity's charge states, levels and formation energy", "of": {"defect": "interstitial Pt"}, "series": ["Guests between the atoms in La2O3 (Ia-3)", "Pt between the atoms in different crystals"], "results": {"r²SCAN": {"method": {"name": "r²SCAN supercell at one k-point, searched from several starting structures in PBEsol, corrected for its size, and set against HSE06's band edges, with the energies of the states that are stable or nearly so from a larger supercell of 160 atoms", "program": "VASP 6.6.1 for the supercells and the alignment of the band edges, and our DFT code for the host's permittivities, gap in HSE06 and competing phases, with our own scripts for the search, the relaxations and the size correction", "known_error": "As it's run here, against 10 measured levels of interstitials (all in Si or Ge), this method was 0.08 eV off on average, or 7% of the gap (18% at worst), where guessing mid-gap is 27% off. Any that it didn't find in the gap (2) count as at its edge. That passed our mark. As it's run here, against 33 measured levels of 4d and 5d metals on a site (21 in Si or Ge), this method was 0.18 eV off on average, or 14% of the gap (35% at worst), and mostly too high, where guessing mid-gap is 26% off. Any that it didn't find in the gap (5) count as at its edge. That passed our mark. The tests of the method as it's run here weren't blind: the calculation, and our rules for which values count, were refined after results on those cases had been seen, though nothing was fitted to them. Formation energies were checked only for 8 interstitial 3d metals in Si, and were 0.43 eV (16%) from measured ones on average, and mostly too low.", "formation_energies": "They are VASP's, all lowered by 0.03 eV, which is our DFT code's difference from it on single points at a charge of 0, each with its own elements. That is because VASP's PAW files here are lighter. At a charge of +4 the shifted energy still lies about 0.12 eV above our DFT code's."}, "values": {"host_band_gap_in_HSE06_eV": 4.92, "stable_charges": [4, 2, 0, -2], "further_charges_may_be_stable": true, "transition_levels": [{"charges": "+4/+2", "above_valence_band_eV": 1.4, "below_conduction_band_eV": 3.52}, {"charges": "+2/0", "above_valence_band_eV": 2.07, "below_conduction_band_eV": 2.86}, {"charges": "0/-2", "above_valence_band_eV": 3.76, "below_conduction_band_eV": 1.17}], "formation_energy_with_fermi_level_at_valence_band_top_eV": {"+5": -3.86, "+4": -4.48, "+3": -2.92, "+2": -1.67, "+1": 0.94, "0": 2.46, "-1": 6.83, "-2": 9.97}, "formation_energy_with_fermi_level_in_mid_gap_eV": 2.46, "growth_for_these_energies": {"favours_the_defect": "most", "chemical_potentials_from_elements_at_0_K_eV": {"Pt": 0.0}, "in_equilibrium_with": ["elemental Pt"]}}, "bader_charges": {"method": "Bader's partition of r²SCAN's density in our DFT code, on VASP's structures and spins, in units of e. They are usually much smaller than formal charges.", "by_the_cell's_charge": {"+4": {"guest": 1.33, "nearest_neighbours": [{"element": "O", "count": 6, "mean_charge": -1.19, "in_the_perfect_crystal": -1.4}]}, "+2": {"guest": 0.65, "nearest_neighbours": [{"element": "O", "count": 4, "mean_charge": -1.23, "in_the_perfect_crystal": -1.4}]}, "0": {"guest": -0.19, "nearest_neighbours": [{"element": "O", "count": 2, "mean_charge": -1.24, "in_the_perfect_crystal": -1.4}]}, "−2": {"guest": -1.11, "nearest_neighbours": [{"element": "La", "count": 4, "mean_charge": 1.99, "in_the_perfect_crystal": 2.1}, {"element": "O", "count": 4, "mean_charge": -1.38, "in_the_perfect_crystal": -1.4}]}, "−3": {"guest": -1.15, "nearest_neighbours": [{"element": "La", "count": 4, "mean_charge": 1.9, "in_the_perfect_crystal": 2.1}, {"element": "O", "count": 4, "mean_charge": -1.38, "in_the_perfect_crystal": -1.4}]}}}, "second_code": {"method": "Our DFT code repeated the stable states in r²SCAN as single points on VASP's structures and spins, with its own PAW files and its own energies of the elements. It then searched each for a lower electronic state, with the spin free and the atoms held. The structures, the band edges, any change in a larger supercell and any hydrogen-like estimate are taken from the first calculation, so those aren't checked.", "levels_above_valence_band": {"(+4/+2)": {"VASP_eV": 1.4, "dft_eV": 1.44, "difference_as_percent_of_the_gap": 0.7}, "(+2/0)": {"VASP_eV": 2.07, "dft_eV": 2.09, "difference_as_percent_of_the_gap": 0.5}, "(0/−2)": {"VASP_eV": 3.76, "dft_eV": 3.76, "difference_as_percent_of_the_gap": 0.1}}, "formation_energy_from_the_elements_in_mid_gap": {"VASP_eV": 2.48, "dft_eV": 2.46, "difference_as_percent": -1.0}, "search_by_charge": {"+4": "It found no state more than 0.05 eV lower.", "+2": "It found no state more than 0.05 eV lower.", "0": "It found no state more than 0.05 eV lower.", "−2": "It found no state more than 0.05 eV lower.", "−3": "It found no state more than 0.05 eV lower."}}, "g0w0": {"method": "Our DFT code ran G₀W₀ from r²SCAN, without spin–orbit coupling, on the host's own cell, with a k-mesh of 2×2×2, and on the defect's closed shells, with the supercell's 80 sites and one k-point. A closed shell's quasiparticle gives the level with the atoms held, and our own code corrects that for the cell's size, taking its charge as a point. VASP's energy of the relaxation that follows is added where an electron leaves, and subtracted where one arrives. A level that takes several electrons at once is the mean of its steps. These levels weren't converged in the cell's size or checked against measurements, and a d or f level can depend strongly on the functional from which G₀W₀ starts.", "host's_gap_eV": 5.26, "levels": {"(+4/+2)": {"r²SCAN's_level_as_percent_of_HSE06's_gap": 29, "no_value_in_G₀W₀": "A run gave no result."}, "(+2/0)": {"r²SCAN's_level_as_percent_of_HSE06's_gap": 42, "G₀W₀'s_level_above_its_valence_band_eV": 2.18, "as_percent_of_its_gap": 41, "steps": [{"from_charge": 2, "to_charge": 1, "G₀W₀'s_level_with_the_atoms_held_eV": 4.49, "r²SCAN's_relaxation_energy_eV": 1.75, "change_in_a_larger_supercell_eV": 0.02}, {"from_charge": 0, "to_charge": 1, "G₀W₀'s_level_with_the_atoms_held_eV": 0.82, "r²SCAN's_relaxation_energy_eV": 0.8, "change_in_a_larger_supercell_eV": -0.02}]}, "(0/−2)": {"r²SCAN's_level_as_percent_of_HSE06's_gap": 76, "G₀W₀'s_level_above_its_valence_band_eV": 3.98, "as_percent_of_its_gap": 76, "steps": [{"from_charge": 0, "to_charge": -1, "G₀W₀'s_level_with_the_atoms_held_eV": 5.34, "r²SCAN's_relaxation_energy_eV": 0.61, "change_in_a_larger_supercell_eV": -0.04}, {"from_charge": -2, "to_charge": -1, "G₀W₀'s_level_with_the_atoms_held_eV": 1.79, "r²SCAN's_relaxation_energy_eV": 1.51, "change_in_a_larger_supercell_eV": -0.03}]}}}}, "HSE06": {"method": {"name": "HSE06 supercell at one k-point, with the atoms relaxed from where r²SCAN left them after a search in PBEsol, and also from where the other hybrid did, and corrected for its size, with r²SCAN's changes of energy in a larger supercell of 160 atoms", "program": "Our DFT code, after the semilocal runs in VASP 6.6.1, with our own scripts for the search, the relaxations and the size correction", "known_error": "As it's run here, against 9 measured levels of interstitials (all in Si or Ge), this method was 0.13 eV off on average, or 12% of the gap (28% at worst), where guessing mid-gap is 26% off. Any that it didn't find in the gap (2) count as at its edge. That missed our pass mark, since it lacked over a fifth of the levels. It gave no value for 1 more. As it's run here, against 33 measured levels of 4d and 5d metals on a site (21 in Si or Ge), this method was 0.12 eV off on average, or 10% of the gap (32% at worst), and mostly too high, where guessing mid-gap is 26% off. Any that it didn't find in the gap (6) count as at its edge. That passed our mark. The tests of the method as it's run here weren't blind: the calculation, and our rules for which values count, were refined after results on those cases had been seen, though nothing was fitted to them."}, "values": {"host_band_gap_eV": 4.94, "stable_charges": [4, 2, 0, -2], "further_charges_may_be_stable": true, "transition_levels": [{"charges": "+4/+2", "above_valence_band_eV": 1.46, "below_conduction_band_eV": 3.48}, {"charges": "+2/0", "above_valence_band_eV": 2.17, "below_conduction_band_eV": 2.78}, {"charges": "0/-2", "above_valence_band_eV": 3.96, "below_conduction_band_eV": 0.99}]}}, "DD-RSH-CAM": {"method": {"name": "DD-RSH-CAM supercell at one k-point, with the atoms relaxed from where r²SCAN left them after a search in PBEsol, and also from where the other hybrid did, and corrected for its size, with r²SCAN's changes of energy in a larger supercell of 160 atoms", "program": "Our DFT code, after the semilocal runs in VASP 6.6.1, with our own scripts for the search, the relaxations and the size correction", "known_error": "As it's run here, against 9 measured levels of interstitials (all in Si or Ge), this method was 0.23 eV off on average, or 20% of the gap (54% at worst), and mostly too high, where guessing mid-gap is 26% off. Any that it didn't find in the gap (2) count as at its edge. That missed our pass mark, since it lacked over a fifth of the levels. It gave no value for 1 more. As it's run here, against 31 measured levels of 4d and 5d metals on a site (21 in Si or Ge), this method was 0.17 eV off on average, or 13% of the gap (32% at worst), and mostly too high, where guessing mid-gap is 25% off. Any that it didn't find in the gap (6) count as at its edge. That passed our mark. It gave no value for 2 more. The tests of the method as it's run here weren't blind: the calculation, and our rules for which values count, were refined after results on those cases had been seen, though nothing was fitted to them."}, "values": {"host_band_gap_eV": 6.22, "stable_charges": [5, 4, 2, 0, -2], "further_charges_may_be_stable": true, "transition_levels": [{"charges": "+5/+4", "above_valence_band_eV": 0.3, "below_conduction_band_eV": 5.91}, {"charges": "+4/+2", "above_valence_band_eV": 2.34, "below_conduction_band_eV": 3.88}, {"charges": "+2/0", "above_valence_band_eV": 3.08, "below_conduction_band_eV": 3.13}, {"charges": "0/-2", "above_valence_band_eV": 4.95, "below_conduction_band_eV": 1.27}]}}}, "agreement": "The functionals r²SCAN, HSE06 and DD-RSH-CAM agree that this defect can turn positive (a donor level) or negative (an acceptor level), but not on its charges: in r²SCAN and HSE06 it is stable at a charge of +4, +2, 0 and −2; in DD-RSH-CAM at +5, +4, +2, 0 and −2. A level counts here however deep it is, and needn't dope the crystal. Further charges may be stable in each. Of the levels that can be compared, (+4/+2) differs most: r²SCAN, HSE06 and DD-RSH-CAM put it 28%, 30% and 38% of the way up their gaps, and differ by 10% of the gap. These results aren't independent: the hybrids start from r²SCAN's structures and spins, or from each other's, and try no other charge, and r²SCAN takes HSE06's band edges.", "formation_energy_from_the_elements_in_mid_gap": {"about": "The guest comes from its element at 0 K, and any atom that it replaces returns to its own, so no compound limits their chemical potentials. The Fermi level is in the middle of HSE06's gap, and each method has its own lowest charge there. The elements have r²SCAN's structures and magnetic orders in each method, but for weak moments and moves worth under 0.05 eV, and any change that r²SCAN found in a larger supercell is added in each. Unless it's noted otherwise, the r²SCAN and rev-vdW-DF2 values are VASP's, shifted by our DFT code's difference from it on single points in r²SCAN. The HSE06 value comes from the same code and supercells as its levels, with no dispersion forces. The rev-vdW-DF2 value comes from single points in VASP on r²SCAN's structures and spins, at each charge within 0.5 eV of the lowest in r²SCAN. HSE06's and rev-vdW-DF2's formation energies haven't been checked against measurements. HSE06's value rests on elemental Pt, and a hybrid is poorly suited to a metal with partly filled d bands.", "r²SCAN": {"program": "VASP, shifted towards our DFT code", "charge": 0, "energy_eV": 2.46}, "HSE06": {"program": "our DFT code", "charge": 0, "energy_eV": 2.32, "by_charge_with_fermi_level_at_valence_band_top_eV": {"+4": -4.93, "+2": -2.01, "0": 2.32, "−2": 10.23}}, "rev-vdW-DF2": {"program": "VASP, shifted towards our DFT code", "charge": 0, "energy_eV": 2.49}, "agreement": {"on_the_sign": "they agree", "spread_eV": 0.17, "spread_as_percent_of_the_mean_size": 7}}, "explaining_quantities": {"about": "These are for the first supercell, and the charges that came out stable, except those whose energy is only an estimate. Each functional relaxes from the last one's structure, and stops once it's predicted to gain under 8 meV more (16 in r²SCAN, after its first step), so distances may be a few hundredths of an Å off its own minimum, or still the last one's. One k-point can split bonds that should be equal, by as much as 6% for a soft centre in a narrow gap, and so a splitting of that size doesn't show a real distortion. A guest's move off its site may be false too. Orbitals are Kohn–Sham ones at the supercell's one k-point, which misses the band edges, and count from that functional's own valence-band top with no correction for the cell's charge, so they aren't transition levels. The nearest atoms needn't all be bonded.", "host_band_edges_on_r²SCAN's_structure_with_the_mean_potentials_aligned": {"r²SCAN": {"valence_band_top_eV": 0.0, "conduction_band_bottom_eV": 3.9}, "HSE06": {"valence_band_top_eV": -0.68, "conduction_band_bottom_eV": 4.25}}, "host_static_permittivity_in_r²SCAN_principal_values": [17.3, 17.3, 17.3], "r²SCAN": {"moments_and_shares": "within VASP's atomic spheres", "by_charge": {"+4": {"nearest_atoms_Å": {"O": [2.08, 2.08, 2.08, 2.08, 2.09, 2.09]}, "largest_move_of_a_host_atom_Å": 0.47, "the_cell's_moment_μB": 0, "highest_filled_orbital": {"eV": -0.07, "percent_on_the_guest": 13}, "lowest_empty_orbital": {"eV": 2.68, "percent_on_the_guest": 53}}, "+2": {"nearest_atoms_Å": {"O": [2.09, 2.09, 2.09, 2.09]}, "largest_move_of_a_host_atom_Å": 0.45, "the_cell's_moment_μB": 0, "highest_filled_orbital": {"eV": 0.69, "percent_on_the_guest": 44}, "lowest_empty_orbital": {"eV": 3.27, "percent_on_the_guest": 58}}, "0": {"nearest_atoms_Å": {"O": [2.01, 2.01, 3.08], "La": [2.65]}, "largest_move_of_a_host_atom_Å": 0.43, "the_cell's_moment_μB": 0, "highest_filled_orbital": {"eV": 0.84, "percent_on_the_guest": 60}, "lowest_empty_orbital": {"eV": 3.93, "percent_on_the_guest": 20}}, "-2": {"nearest_atoms_Å": {"La": [2.66, 2.67, 2.93, 3.17], "O": [2.93, 2.93, 2.96, 2.99]}, "largest_move_of_a_host_atom_Å": 2.55, "the_cell's_moment_μB": 0, "highest_filled_orbital": {"eV": 1.26, "percent_on_the_guest": 46}, "lowest_empty_orbital": {"eV": 3.93, "percent_on_the_guest": 19}}, "-3": {"is_settled": false, "nearest_atoms_Å": {"La": [2.68, 2.68, 2.89, 3.21], "O": [2.87, 2.92, 2.99, 3.1]}, "largest_move_of_a_host_atom_Å": 2.53, "the_cell's_moment_μB": 1, "moment_on_the_guest_μB": 0.03, "highest_filled_orbital": {"eV": 3.23, "percent_on_the_guest": 9}, "lowest_empty_orbital": {"eV": 3.98, "percent_on_the_guest": 19}}}}, "HSE06": {"moments_and_shares": "Hirshfeld's and Voronoi's, in our DFT code", "by_charge": {"+4": {"nearest_atoms_Å": {"O": [2.06, 2.06, 2.06, 2.06, 2.06, 2.06]}, "largest_move_of_a_host_atom_Å": 0.49, "the_cell's_moment_μB": 0, "highest_filled_orbital": {"eV": -0.08, "percent_on_the_guest": 8}, "lowest_empty_orbital": {"eV": 4.14, "percent_on_the_guest": 41}}, "+2": {"nearest_atoms_Å": {"O": [2.08, 2.08, 2.08, 2.08]}, "largest_move_of_a_host_atom_Å": 0.46, "the_cell's_moment_μB": 0, "highest_filled_orbital": {"eV": 0.75, "percent_on_the_guest": 36}, "lowest_empty_orbital": {"eV": 4.74, "percent_on_the_guest": 41}}, "0": {"nearest_atoms_Å": {"O": [1.99, 1.99], "La": [2.65, 3.09]}, "largest_move_of_a_host_atom_Å": 0.44, "the_cell's_moment_μB": 0, "highest_filled_orbital": {"eV": 0.9, "percent_on_the_guest": 51}, "lowest_empty_orbital": {"eV": 4.87, "percent_on_the_guest": 21}}, "-2": {"nearest_atoms_Å": {"La": [2.66, 2.67, 2.93, 3.18], "O": [2.92, 2.93, 2.94, 3.0]}, "largest_move_of_a_host_atom_Å": 2.55, "the_cell's_moment_μB": 0, "highest_filled_orbital": {"eV": 1.78, "percent_on_the_guest": 45}, "lowest_empty_orbital": {"eV": 4.9, "percent_on_the_guest": 20}}, "-3": {"is_settled": false, "nearest_atoms_Å": {"La": [2.68, 2.68, 2.9, 3.21], "O": [2.87, 2.92, 2.98, 3.09]}, "largest_move_of_a_host_atom_Å": 2.54, "the_cell's_moment_μB": 1, "moment_on_the_guest_μB": 0.03, "highest_filled_orbital": {"eV": 3.79, "percent_on_the_guest": 5}, "lowest_empty_orbital": {"eV": 4.94, "percent_on_the_guest": 21}}}}, "DD-RSH-CAM": {"moments_and_shares": "Hirshfeld's and Voronoi's, in our DFT code", "by_charge": {"+5": {"nearest_atoms_Å": {"O": [1.96, 1.97, 2.02, 2.02, 2.04, 2.04]}, "largest_move_of_a_host_atom_Å": 0.65, "the_cell's_moment_μB": 1, "moment_on_the_guest_μB": 0.14, "highest_filled_orbital": {"eV": -0.13, "percent_on_the_guest": 2}, "lowest_empty_orbital": {"eV": 2.84, "percent_on_the_guest": 13}}, "+4": {"nearest_atoms_Å": {"O": [2.04, 2.04, 2.04, 2.04, 2.04, 2.04]}, "largest_move_of_a_host_atom_Å": 0.51, "the_cell's_moment_μB": 0, "highest_filled_orbital": {"eV": -0.08, "percent_on_the_guest": 7}, "lowest_empty_orbital": {"eV": 5.88, "percent_on_the_guest": 34}}, "+2": {"nearest_atoms_Å": {"O": [2.06, 2.06, 2.06, 2.06]}, "largest_move_of_a_host_atom_Å": 0.48, "the_cell's_moment_μB": 0, "highest_filled_orbital": {"eV": 0.82, "percent_on_the_guest": 36}, "lowest_empty_orbital": {"eV": 6.39, "percent_on_the_guest": 7}}, "0": {"nearest_atoms_Å": {"O": [1.99, 1.99], "La": [2.64, 3.1]}, "largest_move_of_a_host_atom_Å": 0.46, "the_cell's_moment_μB": 0, "highest_filled_orbital": {"eV": 0.88, "percent_on_the_guest": 52}, "lowest_empty_orbital": {"eV": 6.15, "percent_on_the_guest": 21}}, "-2": {"nearest_atoms_Å": {"La": [2.68, 2.68, 2.94, 3.19], "O": [2.93, 2.93, 2.94, 3.01]}, "largest_move_of_a_host_atom_Å": 2.57, "the_cell's_moment_μB": 0, "highest_filled_orbital": {"eV": 2.35, "percent_on_the_guest": 48}, "lowest_empty_orbital": {"eV": 6.24, "percent_on_the_guest": 19}}, "-3": {"is_settled": false, "nearest_atoms_Å": {"La": [2.69, 2.7, 2.93, 3.22], "O": [2.87, 2.94, 2.98, 3.1]}, "largest_move_of_a_host_atom_Å": 2.55, "the_cell's_moment_μB": 1, "moment_on_the_guest_μB": 0.03, "highest_filled_orbital": {"eV": 4.24, "percent_on_the_guest": 5}, "lowest_empty_orbital": {"eV": 6.31, "percent_on_the_guest": 19}}, "-4": {"is_settled": false, "nearest_atoms_Å": {"La": [2.71, 2.72, 2.84, 3.13, 3.33], "O": [2.89, 2.92, 2.96, 3.04]}, "largest_move_of_a_host_atom_Å": 2.6, "the_cell's_moment_μB": 2, "moment_on_the_guest_μB": 0.15, "highest_filled_orbital": {"eV": 4.51, "percent_on_the_guest": 24}, "lowest_empty_orbital": {"eV": 6.25, "percent_on_the_guest": 20}}}}}, "structure": {"host": {"relaxed_in": "r²SCAN", "relaxed_by": "our DFT code", "cell": {"a": 11.379}, "sites": [["La", "8a", 0, 0, 0], ["La", "24d", 0.2789, 0, 0.25], ["O", "48e", 0.102, 0.1393, 0.6285]], "starting_structure": "a calculated one from the Materials Project"}, "defect_in_r²SCAN": {"supercell_vectors_Å": [[0.0, 0.0, -11.379], [0.0, 11.379, 0.0], [11.379, 0.0, 0.0]], "the_16_nearest_atoms_from_the_guest_by_charge_Å": {"+4": [["O", 1.26, -1.37, -0.94], ["O", 0.94, 1.26, -1.36], ["O", 1.36, 0.94, 1.26], ["O", -1.37, -0.94, -1.26], ["O", -0.95, -1.26, 1.37], ["O", -1.26, 1.37, 0.94], ["La", 3.08, 0.04, -0.26], ["La", 0.04, -0.26, -3.09], ["La", -0.04, 0.26, 3.09], ["La", 0.25, 3.09, 0.04], ["La", -3.09, -0.04, 0.26], ["La", -0.26, -3.09, -0.04], ["O", -1.24, 1.42, -4.07], ["O", 4.07, -1.24, 1.42], ["O", -1.42, 4.07, -1.25], ["O", 1.24, -1.42, 4.07]], "+2": [["O", -1.4, -1.01, -1.18], ["O", 1.4, 1.01, 1.18], ["O", -1.25, 1.35, 0.99], ["O", 1.25, -1.35, -0.99], ["O", -1.4, -1.56, 1.91], ["O", 1.4, 1.56, -1.91], ["La", -0.37, -2.96, 0.15], ["La", 0.37, 2.96, -0.15], ["La", -0.1, 0.19, 2.99], ["La", 0.1, -0.19, -2.99], ["La", -3.05, -0.09, 0.37], ["La", 3.05, 0.09, -0.36], ["O", -4.02, 1.22, -1.38], ["O", 4.02, -1.22, 1.39], ["O", -1.38, 4.03, -1.27], ["O", 1.38, -4.03, 1.27]], "0": [["O", 0.39, -1.35, -1.44], ["O", 0.39, 1.35, 1.44], ["La", 2.65, 0.0, 0.0], ["O", -2.17, -1.65, 1.43], ["O", -2.17, 1.65, -1.43], ["La", -1.01, -0.01, -2.92], ["La", -1.02, 0.01, 2.92], ["La", -1.0, -2.93, -0.31], ["La", -1.01, 2.93, 0.3], ["La", -3.43, 0.0, 0.0], ["O", -2.6, 1.49, 1.71], ["O", -2.6, -1.49, -1.71], ["O", 3.26, 1.48, -1.74], ["O", 3.26, -1.49, 1.74], ["O", 3.63, 1.61, 1.4], ["O", 3.64, -1.61, -1.4]], "-2": [["La", 1.02, -0.12, 2.45], ["La", -2.44, 0.0, -1.07], ["La", 0.5, -2.78, -0.76], ["O", 2.23, 1.5, 1.15], ["O", 2.23, -1.8, 0.64], ["O", -0.57, -1.38, -2.55], ["O", -0.54, 2.03, -2.14], ["La", 1.12, 2.89, -0.66], ["O", 2.5, 1.35, -2.05], ["La", 0.72, 0.42, -3.47], ["La", 3.57, 0.02, -0.31], ["O", -3.25, 1.53, 0.58], ["O", -3.44, -1.28, 0.6], ["O", -0.41, 1.48, 3.41], ["La", -2.2, -2.66, 2.04], ["O", -0.56, -1.56, 3.66]], "-3, not settled": [["La", 1.01, -0.04, 2.48], ["La", -2.44, 0.05, -1.11], ["O", 2.19, 1.55, 1.0], ["La", 0.48, -2.73, -0.82], ["O", 2.24, -1.79, 0.54], ["O", -0.61, -1.34, -2.61], ["O", -0.56, 2.11, -2.2], ["La", 1.09, 2.93, -0.7], ["O", 2.49, 1.41, -2.08], ["La", 3.55, 0.07, -0.36], ["La", 0.7, 0.48, -3.48], ["O", -3.26, 1.58, 0.54], ["O", -3.45, -1.24, 0.56], ["O", -0.52, 1.52, 3.34], ["La", -2.22, -2.61, 2.0], ["O", -0.58, -1.51, 3.67]]}}}, "notes": {"on all the methods": ["Charges from +5 to −4 were calculated, in a supercell of 80 atoms whose images lie 11.4 Å apart. There, at one mean-value k-point, away from Γ, VASP relaxed 145 defect structures with PBEsol, and then, with r²SCAN, the best at each charge that the defect held. A relaxation stops, often at its first step in the second functional, once it is predicted to gain under 4 meV more in the first or 8 meV in the second (16 after its first step), and that gain is counted. One that runs out of steps may have up to 50 meV left. The size correction (after Kumagai and Oba) uses a static permittivity of 17.3. Of the structures in PBEsol, 96 began from random places, at charges of +4, +3, +2, 0, −1, −2, −3 and −4, and five of these came to no usable end. Where PBEsol left other forms near the best there, the lowest few were relaxed in r²SCAN too. Last, 18 in PBEsol began from the best structure of a nearby charge. That stage, with its finds carried to nearby charges, lowered the first supercell's own state by 0.64 eV at −2, 0.79 eV at −3 and 1.25 eV at −4.", "Only its likeliest places and some random ones were calculated, so a lower one may have been missed.", "A guest that takes a host atom's site, and leaves that atom between the others, can count as this defect too, but the search often misses such forms. The values aren't compared with those of the two as separate defects, which may cost less.", "Only the nearest neighbours are listed, so longer bonds may be left out.", "Every value leaves out spin–orbit coupling, which in r²SCAN hardly changes the host's gap. It is strong in the 5d shell of Pt, so any level or spin that involves that shell is less sure.", "The host was relaxed with its symmetry kept. On a coarser k-mesh that both codes took, VASP's gap with the supercell's PAW files differs from our DFT code's in HSE06 by +0.018 eV (+0.4%), and in DD-RSH-CAM by −0.001 eV (+0.0%).", "DD-RSH-CAM's share of exact exchange comes from the electronic permittivity in r²SCAN, and wasn't made self-consistent. Fitted to the screening in the random-phase approximation on r²SCAN's bands, its inverse range is 1.35 Å⁻¹.", "The search can still miss a lower structure. In 91 settled defects of a random sample, twelve further random starting structures at each charge that they held lowered the least energy at some Fermi level by over 0.1 eV in 11, in r²SCAN's first supercell. The median of those falls was 0.4 eV (17% of the gap), and the largest 1.9 eV. Counting unstable charges too, 27 of 424 states fell by over 0.1 eV. This record's values include no such further random structures.", "To scale any error here, 0.1 eV is 2% of this crystal's gap in HSE06. The tests and other runs of ours that the methods' notes cite mostly used earlier builds of the programs."], "on r²SCAN": ["Aligned by the mean electrostatic potential, HSE06's valence-band top lies 0.67 eV below r²SCAN's, and its conduction-band bottom 0.35 eV above r²SCAN's, whose gap is 3.90 eV with the supercell's settings. Unless it is said below, a deep level stays put while those edges move, so its depth changes by that edge's shift.", "With r²SCAN, VASP also relaxed the states that are stable or nearly so in a larger supercell, of 160 atoms whose images lie 16.1 Å apart, and corrected them likewise. That changed their energies by +0.13 eV at +4, +0.05 eV at +3, −0.01 eV at +2, +0.01 eV at +1, −0.01 eV at 0, −0.06 eV at −1, −0.09 eV at −2, −0.11 eV at −3 and +0.01 eV at −4. The results include those changes, while the structures and the relaxation that follows a capture are the first cell's. Any other charge takes the change of the nearest one that was repeated. Counting from the valence-band top, the first cell alone gave (+4/+2) at 1.47 eV; (+2/0) at 2.07 eV; (0/−2) at 3.79 eV; (−2/−3) at 4.66 eV; (−3/−4) at 4.87 eV. Not all of that is settled.", "The level (+4/+2) takes more than one electron at once (negative U), and there the charge +3 lies 0.16 eV higher. The level (+2/0) takes more than one electron at once (negative U), and there the charge +1 lies 0.55 eV higher. The level (0/−2) takes more than one electron at once (negative U), and there the charge −1 lies 0.61 eV higher.", "At a charge of +4, it has 6 O at 2.08 Å. At a charge of +2, it has 4 O at 2.09 Å. At a charge of 0, it has 2 O at 2.01 Å. At a charge of −2, it has 4 La at 2.66 to 3.17 Å and 4 O at 2.93 to 2.99 Å, and one O atom has moved 2.5 Å away from it. At a charge of −3, with one unpaired electron and 71% of the atoms' spin on four La, it has 4 La at 2.68 to 3.21 Å and 4 O at 2.87 to 3.10 Å, and one O atom has moved 2.5 Å away from it.", "At a charge of +4 the defect can capture an electron from the conduction-band bottom, which frees 3.37 eV. Its luminescence isn't settled, since the run at a charge of +3 with the atoms held didn't finish. This capture is at the level (+4/+3), 1.56 eV above the valence-band top and 3.37 eV below the conduction-band bottom. That isn't among the levels above, since the state at a charge of +3 misses being stable by 0.16 eV where it comes nearest. In that state, with one unpaired electron and 91% of the atoms' spin on one Pt and two O, it has 6 O at 2.09 to 2.52 Å.", "Where Pt has a partly filled d or f shell, its levels are less sure, since r²SCAN misplaces such a shell. Much of the conduction-band bottom lies on La, whose 4f levels r²SCAN misplaces, so the defect's levels are less sure than usual.", "At a charge of −3 the last electron lies on the host, is repelled by the defect, and is bound by less than the conduction-band bottom moves from r²SCAN to HSE06, so that charge isn't counted. Whether a charge more negative than −2 is stable isn't known, since that turns on an energy that this method can't give.", "These numbers aren't settled, and are only for information. With the Fermi level at the valence-band top, the formation energy came out at 14.61 eV at a charge of −3 and 19.60 eV at −4. Counted from the valence-band top, the runs put the level (−2/−3) at 4.64 eV.", "With the Fermi level less than 1.12 eV above the valence-band top its energy is below zero, so it would form until it had pushed the Fermi level back.", "At a charge of +5, where it isn't stable, the last carriers may be the band's own, which only so small a cell holds near the defect. The size correction reaches 2.8 eV in the first supercell, so the energy at a charge of +5 and +4 is less sure. HSE06 often makes so wide a gap too narrow, by a few tenths of an eV or, in the widest, by over 2 eV, so levels may lie further from one edge or both than is given, and one just inside the true gap may be missed. The edges' error also passes into the formation energies of charged states, and of those with a shallow or localised carrier.", "The chemical potentials rest on energies at 0 K in r²SCAN, by our DFT code, of the elements, the host and any competing phases, each relaxed within its symmetry and searched for lower magnetic states in small cells. Those phases were picked from lists of known and predicted crystals by earlier calculations and learned potentials' estimates, so one may have been missed. Unmeasured cells that seem to be only the host with a little of the guest weren't counted.", "At a charge of −2 and −3 it has pushed one O so far that it may have taken that atom's site, and left that atom as the interstitial. The two may then cost less apart."], "on HSE06": ["Our DFT code then relaxed the perfect cell and eleven of the defect's structures in HSE06, on the same lattice. The perfect cell's atoms moved by up to 0.01 Å, which gained 0.01 eV, and the defect's structures were given the same moves beforehand. The valence-band top and the gap of 4.94 eV are HSE06's by our DFT code for the crystal's own cell, whose atoms were relaxed likewise, but on a k-mesh and with its symmetry kept. That widened the gap by 0.02 eV.", "A charge of −3 isn't counted, since in r²SCAN the last carrier at −3 lies on the host, and is repelled by the defect.", "At each structure's end our DFT code searched for a lower electronic state, with the net spin free. The atoms were held in that search, so it can miss a state that is lower only once they have moved. For the states that count it found none more than 0.03 eV lower.", "At a charge of +5 the defect was also relaxed from the structure and spin that it has in DD-RSH-CAM, which gave no clearly lower state that it holds tightly.", "With r²SCAN, VASP also relaxed the states that are stable or nearly so in a larger supercell, of 160 atoms whose images lie 16.1 Å apart, and corrected them likewise. That changed their energies by +0.13 eV at +4, +0.05 eV at +3, −0.01 eV at +2, +0.01 eV at +1, −0.01 eV at 0, −0.06 eV at −1, −0.09 eV at −2, −0.11 eV at −3 and +0.01 eV at −4. HSE06 wasn't run in that cell, and its energies at those charges are given the same changes. Any other charge takes the change of the nearest one that was repeated.", "As the Fermi level rises through the gap, the defect's charge seems to go from +4 to +2, then 0, then −2, then −3. (+4/+2) lies 1.46 eV above the valence-band top and 3.48 eV below the conduction-band bottom. It takes more than one electron at once (negative U), and there the charge +3 lies 0.27 eV higher. (+2/0) lies 2.17 eV above the valence-band top and 2.78 eV below the conduction-band bottom. It takes more than one electron at once (negative U), and there the charge +1 lies 0.66 eV higher. (0/−2) lies 3.96 eV above the valence-band top and 0.99 eV below the conduction-band bottom. It takes more than one electron at once (negative U), and there the charge −1 lies 0.48 eV higher. (−2/−3) isn't settled, and came out 4.71 eV above the valence-band top and 0.23 eV below the conduction-band bottom.", "Counting from the valence-band top, the study from r²SCAN's energies, in HSE06's gap of 4.92 eV on r²SCAN's structure, has (+4/+2) at 1.40 eV; (+2/0) at 2.07 eV; (0/−2) at 3.76 eV; (−2/−3) at 4.64 eV. Not all of that study's levels are settled.", "At a charge of +4, it has 6 O at 2.06 Å. At a charge of +2, it has 4 O at 2.08 Å. At a charge of 0, it has 2 O at 1.99 Å. At a charge of −2, it has 4 La at 2.66 to 3.18 Å and 4 O at 2.92 to 3.00 Å, and one O atom has moved 2.6 Å away from it. At a charge of −3, with one unpaired electron and 74% of the atoms' spin on four La, it has 4 La at 2.68 to 3.21 Å and 4 O at 2.87 to 3.09 Å, and one O atom has moved 2.5 Å away from it.", "The defect's own relaxation in HSE06 gained 0.33 eV at +5, 0.06 eV at +4, 0.04 eV at +3, 0.03 eV at +2, 0.03 eV at +1, 0.02 eV at 0, 0.02 eV at −1, 0.02 eV at −2, 0.03 eV at −3 and 0.02 eV at −4.", "The following capture's numbers are only for information, and aren't settled, since one of its two states isn't counted as stable. At a charge of +4 the defect can capture an electron from the conduction-band bottom, which frees 3.21 eV. The atoms then move, by 3.7 amu^½ Å in mass-weighted distance, and give 1.96 eV to phonons, so the emission peaks at 1.25 eV. Of that relaxation, 0.29 eV is the correction for the cell's size, mostly for the ions' polarisation beyond it. The motion and its forces are only those within the cell. By the forces that set off that motion, the phonons' mean energy is 52 meV, and so the Huang–Rhys factor is 38. That makes the band 0.75 eV wide at half its height in the cold, and 0.86 eV at 300 K. The two states' parabolas cross 0.20 eV up, which is the classical barrier to capture without light. Any error in HSE06's gap passes into these energies. This capture is at the level (+4/+3), 1.73 eV above the valence-band top and 3.21 eV below the conduction-band bottom. That isn't among the levels above, since the state at a charge of +3 misses being stable by 0.27 eV where it comes nearest. In that state, with one unpaired electron and 92% of the atoms' spin on one Pt and two O, it has 6 O at 2.07 to 2.50 Å.", "Where Pt has a partly filled d or f shell, its levels are less sure, since its starting structures and spins come from semilocal functionals, and a hybrid too can misplace such a shell. Much of the conduction-band bottom lies on La, whose 4f levels r²SCAN misplaces, so the defect's levels are less sure than usual. That near the conduction-band bottom, and at so high a charge, (−2/−3) may not lie in the gap at all, given the error of the correction for the cell's size.", "HSE06 often makes so wide a gap too narrow, by a few tenths of an eV or, in the widest, by over 2 eV, so levels may lie further from one edge or both than is given, and one just inside the true gap may be missed.", "At a charge of −2 and −3 it has pushed one O so far that it may have taken that atom's site, and left that atom as the interstitial. The two may then cost less apart."], "on DD-RSH-CAM": ["Our DFT code then relaxed the perfect cell and eleven of the defect's structures in DD-RSH-CAM, on the same lattice. The perfect cell's atoms moved by up to 0.01 Å, which gained 0.02 eV, and the defect's structures were given the same moves beforehand. The valence-band top and the gap of 6.22 eV are DD-RSH-CAM's by our DFT code for the crystal's own cell, whose atoms were relaxed likewise, but on a k-mesh and with its symmetry kept. That widened the gap by 0.03 eV. DD-RSH-CAM's share of exact exchange falls from 100% at short range to 25% at long range, which is the inverse of the crystal's electronic permittivity, and is half way between at 0.4 Å.", "A charge of −3 or −4 isn't counted, since in r²SCAN the last carrier at −3 lies on the host, and is repelled by the defect.", "At each structure's end our DFT code searched for a lower electronic state, with the net spin free. The atoms were held in that search, so it can miss a state that is lower only once they have moved. For the states that count it found none more than 0.03 eV lower.", "At a charge of +5 the defect was also relaxed from the structure and spin that it has in HSE06, which gave no clearly lower state that it holds tightly.", "With r²SCAN, VASP also relaxed the states that are stable or nearly so in a larger supercell, of 160 atoms whose images lie 16.1 Å apart, and corrected them likewise. That changed their energies by +0.13 eV at +4, +0.05 eV at +3, −0.01 eV at +2, +0.01 eV at +1, −0.01 eV at 0, −0.06 eV at −1, −0.09 eV at −2, −0.11 eV at −3 and +0.01 eV at −4. DD-RSH-CAM wasn't run in that cell, and its energies at those charges are given the same changes. Any other charge takes the change of the nearest one that was repeated.", "As the Fermi level rises through the gap, the defect's charge seems to go from +5 to +4, then +2, then 0, then −2, then −3, then −4. (+5/+4) lies 0.30 eV above the valence-band top and 5.91 eV below the conduction-band bottom. (+4/+2) lies 2.34 eV above the valence-band top and 3.88 eV below the conduction-band bottom. It takes more than one electron at once (negative U), and there the charge +3 lies 0.27 eV higher. (+2/0) lies 3.08 eV above the valence-band top and 3.13 eV below the conduction-band bottom. It takes more than one electron at once (negative U), and there the charge +1 lies 0.71 eV higher. (0/−2) lies 4.95 eV above the valence-band top and 1.27 eV below the conduction-band bottom. It takes more than one electron at once (negative U), and there the charge −1 lies 0.42 eV higher. (−2/−3) isn't settled, and came out 5.62 eV above the valence-band top and 0.60 eV below the conduction-band bottom. (−3/−4) isn't settled, and came out 6.03 eV above the valence-band top and 0.19 eV below the conduction-band bottom.", "Counting from the valence-band top, the study from r²SCAN's energies, in HSE06's gap of 4.9 eV, has (+4/+2) at 1.40 eV; (+2/0) at 2.07 eV; (0/−2) at 3.76 eV; (−2/−3) at 4.64 eV. That puts (+4/+2) 3.52 eV, (+2/0) 2.86 eV, (0/−2) 1.17 eV and (−2/−3) 0.29 eV below HSE06's conduction-band bottom. Not all of that study's levels are settled.", "At a charge of +4, it has 6 O at 2.04 Å. At a charge of +5, with one unpaired electron and 76% of the atoms' spin on one O, it has 6 O at 1.96 to 2.04 Å. At a charge of +2, it has 4 O at 2.06 Å. At a charge of 0, it has 2 O at 1.99 Å. At a charge of −2, it has 4 La at 2.68 to 3.19 Å and 4 O at 2.93 to 3.01 Å, and one O atom has moved 2.6 Å away from it.", "The defect's own relaxation in DD-RSH-CAM gained 0.71 eV at +5, 0.17 eV at +4, 0.10 eV at +3, 0.08 eV at +2, 0.04 eV at +1, 0.04 eV at 0, 0.04 eV at −1, 0.05 eV at −2, 0.06 eV at −3 and 0.05 eV at −4.", "The following capture's numbers are only for information, and aren't settled, since one of its two states isn't counted as stable. At a charge of +4 the defect can capture an electron from the conduction-band bottom, which frees 3.60 eV. The atoms then move, by 3.7 amu^½ Å in mass-weighted distance, and give 2.17 eV to phonons, so the emission peaks at 1.43 eV. Of that relaxation, 0.30 eV is the correction for the cell's size, mostly for the ions' polarisation beyond it. The motion and its forces are only those within the cell. By the forces that set off that motion, the phonons' mean energy is 55 meV, and so the Huang–Rhys factor is 40. That makes the band 0.81 eV wide at half its height in the cold, and 0.92 eV at 300 K. The two states' parabolas cross 0.24 eV up, which is the classical barrier to capture without light. Any error in DD-RSH-CAM's gap passes into these energies. This capture is at the level (+4/+3), 2.61 eV above the valence-band top and 3.60 eV below the conduction-band bottom. That isn't among the levels above, since the state at a charge of +3 misses being stable by 0.27 eV where it comes nearest. In that state, with one unpaired electron and 93% of the atoms' spin on one Pt and two O, it has 6 O at 2.05 to 2.48 Å.", "Where Pt has a partly filled d or f shell, its levels are less sure, since its starting structures and spins come from semilocal functionals, and a hybrid too can misplace such a shell. Much of the conduction-band bottom lies on La, whose 4f levels r²SCAN misplaces, so the defect's levels are less sure than usual. That near the conduction-band bottom, and at so high a charge, (−3/−4) may not lie in the gap at all, given the error of the correction for the cell's size. At a charge of +5 the correction for the cell's size is 2.1 eV. It takes the charge as a point, and hasn't been tested here at so high a charge, so what rests on that state is less sure than usual.", "In the study in r²SCAN, the last hole at a charge of +5 is bound hardly more deeply, if at all, than one that traps itself in the perfect crystal, which gains 0.36 eV with its self-interaction avoided. So it may belong or pass to the host, and that charge may not be stable. In our tests on oxides of Zn, Cd or main-group metals, DD-RSH-CAM's gap was usually wider than the measured one, in nine of them by 0.7 eV on average. So this gap may be too wide, and levels may lie nearer one edge or both than is given.", "The search can miss holes that are trapped on separate anions, and the hybrid was given a further start for them only where its notes say so, on one choice of atoms. So a state with several holes may lie lower than any here, by some tenths of an eV or more, which would move or add levels on the valence band's side.", "At a charge of −2 it has pushed one O so far that it may have taken that atom's site, and left that atom as the interstitial. The two may then cost less apart."]}, "run_times": ["HSE06 single point, with a search for lower states, in our DFT code (80 atoms): 20 s on one H100.", "HSE06 relaxation, with a search for lower states, in our DFT code (80 atoms): 20 s on one H100.", "HSE06 band edges of the host in our DFT code (40 atoms): 65 s on 16 vCPUs (Intel Xeon).", "HSE06 relaxation of the host's own cell in our DFT code (40 atoms): 213 s on 8 vCPUs (Intel Xeon).", "HSE06 band edges of the host in our DFT code (40 atoms): 107 s on 8 vCPUs (AMD EPYC).", "HSE06 relaxation, with a search for lower states, in our DFT code, 12 runs (81 atoms): 1,030 to 6,457 s each on 8 vCPUs (AMD EPYC, Intel Xeon).", "DD-RSH-CAM single point, with a search for lower states, in our DFT code, 2 runs (80 to 81 atoms): 868 to 4,264 s each on 8 vCPUs (AMD EPYC).", "DD-RSH-CAM relaxation, with a search for lower states, in our DFT code, 13 runs (80 to 81 atoms): 792 to 20,160 s each on 8 vCPUs (AMD EPYC, Intel Xeon).", "DD-RSH-CAM band edges of the host in our DFT code (40 atoms): 56 s on 16 vCPUs (AMD EPYC).", "DD-RSH-CAM relaxation of the host's own cell in our DFT code (40 atoms): 200 s on 8 vCPUs (AMD EPYC).", "DD-RSH-CAM band edges of the host in our DFT code (40 atoms): 292 s on 8 vCPUs (Intel Xeon).", "HSE06 single point, with a search for lower states, in our DFT code (81 atoms): 3,866 s on 8 vCPUs (AMD EPYC).", "HSE06 single point of a reference in our DFT code (1 atoms): 17 s on 8 vCPUs (AMD EPYC).", "r²SCAN single point, with a search for lower states, in our DFT code, 6 runs (80 to 81 atoms): 83 to 221 s each on 8 vCPUs (AMD EPYC, Intel Xeon).", "r²SCAN single point of a reference in our DFT code (1 atoms): 3 s on 8 vCPUs (AMD EPYC).", "G₀W₀ of the host in our DFT code (40 atoms): 45 s on 16 vCPUs (AMD EPYC).", "G₀W₀ of a doped supercell in our DFT code, 4 runs (81 atoms): 174 to 257 s each on 16 vCPUs (AMD EPYC, Intel Xeon)."]}